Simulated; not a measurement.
{"formula": "ThNAt", "space_group": "P4/nmm", "property": "electric field gradients and quadrupole couplings", "method": {"name": "r²SCAN+rVV10", "program": "dft", "known_error": "In our tests on 74 crystals, 83 quadrupole couplings of various elements lay typically 10% from the measured ones, and within 25% four times in five, though small ones can be far off."}, "notes": ["The gradients are for atoms at rest. Vzz is the tensor's principal value of largest size. A coupling is the size of eQVzz/h, for the isotope's tabulated quadrupole moment Q (Stone, IAEA, INDC(NDS)-0833, 2021).", "Spin–orbit coupling is left out, which can move the gradients at and beside Th and At. In our tests it moved some heavy elements' by next to nothing, and Bi's in Bi₂Se₃ by over half.", "We haven't compared a gradient at Th and At with measurement, so the known error doesn't cover it.", "The remaining notes are on the crystal's structure and ground state.", "Nearly all the compounds of At from which the hull is built are copies of like elements' compounds, so a missing competing phase is likelier than usual.", "Spin–orbit coupling, left out unless a result names it, is strong in At. In our r²SCAN tests it raised four astatides' formation energies by 0.2 eV per At atom, lowered KAtF₄'s by as much, and narrowed the astatides' gaps by up to 0.9 eV.", "The gap in r²SCAN+rVV10 is typically 20 to 30% too narrow, by our tests.", "With spin–orbit coupling a gap in r²SCAN+rVV10 is usually too narrow, so it needn't be nearer the real one than the gap without."], "values": {"sites": {"Th": {"Vzz_1e21_V_per_m2": 35.8, "asymmetry": 0.0, "isotope": "229Th", "quadrupole_coupling_size_MHz": 2696, "highest_NQR_line_MHz": 809}, "N": {"Vzz_1e21_V_per_m2": 0.69, "asymmetry": 0.0, "Vzz_axis": "along c", "isotope": "14N", "quadrupole_coupling_size_MHz": 0.342, "highest_NQR_line_MHz": 0.256}, "At": {"Vzz_1e21_V_per_m2": -3.5, "asymmetry": 0.0}}}, "structure": {"origin_choice": 2, "cell": {"a": 4.134, "c": 9.618}, "sites": [["Th", "2c", 0.25, 0.25, 0.1169], ["N", "2a", 0.75, 0.25, 0], ["At", "2c", 0.25, 0.25, 0.6655]], "relaxed_in": "r²SCAN+rVV10", "starting_structure": "a guess, made by putting other elements into another crystal's structure, with its cell estimated from like compounds, by learned potentials and a fit to DFT's volumes"}, "ground_state": {"method": "r²SCAN+rVV10", "program": "dft", "energy_above_hull_meV_per_atom": 0, "magnetic_order": "none"}, "notes_on_the_results": {"notes": ["By Löwdin's projections, N's p orbital along the axis of Vzz holds 1.37 electrons, and the two across it 1.36 each on average. These counts move charge from anions to cations, so they compare only between sites with like neighbours, and to about 0.03 electron. In our tests an imbalance of under 0.2 electron followed the gradient poorly."]}, "run_times": {"this_property": ["r²SCAN+rVV10 single point with electric field gradients (6 atoms, 256 k-points): 27 s on 4 vCPUs (Intel Xeon).", "r²SCAN+rVV10 single point (6 atoms, 256 k-points): 28 s on 4 vCPUs (Intel Xeon).", "Together these used 3.7 vCPU-minutes."]}}